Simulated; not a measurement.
{"formula": "Sr2Pd4AgGe3", "space_group": "P-4m2", "property": "optical response and colour of a metal", "method": {"name": "r²SCAN", "program": "dft", "known_error": "In our tests on 21 metals, its reflectance near 633 nm missed the measured one by 4 percentage points in the median, but by 19 to 28 in copper, TiN and AuAl₂, and in an earlier test by 38 in VN."}, "notes": ["The spectrum is that of independent particles, without local fields or spin–orbit coupling. The free electrons' damping isn't calculated, but taken as 0.1 eV. The transitions between bands are smeared by 0.1 eV, and their lifetimes, which would smooth peaks and dips, are left out.", "A reflectance is a flat surface's at normal incidence, and the colour is that of its mirror reflection in daylight. They and ε are means over polarisations. The film is free-standing and has that mean ε, and the sunlight is AM1.5G. The sphere is far smaller than the wavelength, and a value for a range is a mean over photon energy.", "The lowest plasmon is taken as the first energy at which ε₁ rises through zero with an ε₂ under 2, or under 5 if that zero is sharp. The strongest peak of energy loss can lie far higher. Over 8 eV ε₁ often grazes zero, so the plasmon can be many eV wide, and another zero could have counted. Its energy hasn't been tested against measurement."], "values": {"unscreened_plasma_energy_of_free_electrons_eV": 4.71, "least_unscreened_plasma_energy_over_polarisations_eV": 3.57, "polarisation_of_plasmon_and_onset": "across c", "lowest_plasmon_eV": 12.5, "interband_onset_eV": null, "reflectance_percent": {"450 nm": 40, "550 nm": 60, "633 nm": 64, "650 nm": 65}, "permittivity_at_633_nm": {"ε1": -8.6, "ε2": 10}, "interband_ε2": {"0.5 eV": 67, "0.75 eV": 45, "1 eV": 29, "1.25 eV": 20, "1.5 eV": 16, "2 eV": 9.8, "3 eV": 7.2, "5 eV": 5.3}, "plasmonic_quality_−ε1/ε2_at_633_nm": 0.82, "colour_CIELAB": {"L*": 81, "a*": 0, "b*": 18, "C*": 18}, "sunlight_absorbed_by_an_opaque_piece_percent": 36, "daylight_through_a_10_nm_film_percent": 45, "width_of_hyperbolic_range_eV": 0.0, "absorption_of_a_small_sphere_in_water_um2_per_um3": {"400 to 700 nm": 32, "700 to 1350 nm": 5.8}, "mean_interband_ε2_from_800_to_2500_nm": 33}, "structure": {"cell": {"a": 4.419, "c": 10.317}, "sites": [["Sr", "2g", 0, 0.5, 0.2521], ["Pd", "1a", 0, 0, 0], ["Pd", "1b", 0.5, 0.5, 0], ["Pd", "2g", 0, 0.5, 0.6429], ["Ag", "1c", 0.5, 0.5, 0.5], ["Ge", "1d", 0, 0, 0.5], ["Ge", "2g", 0, 0.5, 0.8815]], "relaxed_in": "r²SCAN", "starting_structure": "a calculated one from the Alexandria database"}, "ground_state": {"method": "r²SCAN", "program": "dft", "energy_above_hull_meV_per_atom": 24, "magnetic_order": "none"}, "notes_on_the_results": {"notes": ["The free electrons' plasma energy is 4.71 eV (5.2 across c and 3.6 along c). The plasmon is given for light polarised across c, where the crystal conducts best. That polarisation's ε₁ first rises through zero at 2.81 eV, but with an ε₂ of 7.4 that is too damped to count as a plasmon. The lowest zero that is sharp, or has little loss, is the plasmon at 12.50 eV.", "For light polarised across c, the ε₂ of the transitions between bands is already over 1 at 0.3 eV, the lowest energy that is looked at, so no onset is given. A clear window, in which it stays under 1 just above the plasmon, is looked for only where the plasmon lies under 5 eV.", "At 633 nm, by axis, ε is −6.8 + 11i across c and −12 + 9.1i along c. Depending on the polarisation, it reflects 60% across c and 73% along c, a contrast of 14 points by the unrounded values.", "The absorption of a small sphere of it in water has no strong, clear peak between 0.5 and 5 eV. The sphere's plasmon needs ε₁ near −3.5 and a small ε₂.", "From 5.34 eV to 6.81 eV, ε₁ is negative for one polarisation and positive for another, and that is the widest of several such stretches. But to count as hyperbolic it has to be larger in size than ε₂ in both, and no such range is 0.05 eV wide. Within that stretch it comes nearest at 6.00 eV, where ε is 0.51 + 4.4i across c and −0.48 + 4.6i along c."]}, "run_times": {"this_property": ["r²SCAN single point with independent-particle optics (10 atoms, 294 k-points, 147-point k-mesh for the optics, 169 bands, k·p interpolation between the k-points): 2.4 min on 4 vCPUs (AMD EPYC)."]}}